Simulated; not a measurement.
{"property": "hyperfine couplings of a paramagnetic defect, as ESR and ENDOR would see them", "host": "zinc-blende InP", "formula": "InP", "defect": "S on a site of P next to a vacancy of In", "symbol": "S_P–v_In", "charge": -1, "spin_S": "1/2", "method": "Every coupling is calculated by DFT, and not measured, in the plane-wave PAW program VASP 6.6.1 (a patched build), with the tensors as in Szász, Hornos, Marsman and Gali (Phys. Rev. B 88, 075202). Each is under its method's name: the screened hybrid HSE06; DD-PBE0, an unscreened hybrid with a share of 1/ε∞ = 0.103 of exact exchange (with ε∞ from r²SCAN in our DFT code); the meta-GGA r²SCAN; or the GGA PBEsol. With less exact exchange a trapped carrier tends to spread further. The cell has 216 sites, on r²SCAN's lattice from our DFT code, with one mean-value k-point, a cutoff of 280 eV and the PAW files In, P_GW and S_GW. The starting structure and the spin came from an earlier search over sites, shapes and spins, in r²SCAN and HSE06 in our DFT code. HSE06 relaxed it at that spin, aiming at forces under 0.05 eV/Å. Each method was then made self-consistent at that one structure and spin, from HSE06's orbitals. To show the one k-point's error, which is probably smaller in the hybrids, PBEsol was also run on a 2×2×2 Monkhorst–Pack mesh. It leaves out the frozen core's polarisation at In, P and S. No quadrupole coupling is given for In, as the field gradient there depends too much on the PAW file or on spin–orbit coupling. The calculation is scalar-relativistic, with no spin–orbit coupling, and so has no g shift and no orbital term. It has no vibrations either. Nuclear spins, moments and abundances are from EasySpin's table, after Stone (IAEA INDC(NDS)-0658 and 0650).", "lab_check": "For nuclei other than transition-metal guests' own, the method passed its check against 73 measured couplings of 45 centres: HSE06's median error in a coupling's size was 7%, with 65 within 30%. DD-PBE0's was 7%, r²SCAN's 10% and PBEsol's 19%. HSE06's median error in 16 measured quadrupole couplings' sizes was 8%, and 58 of 71 centres had the point group of their source's model. Signs weren't checked, and many of the measured values were read from abstracts or from others' tables. Another 8 measured centres have no finished calculation.", "known_error": "In tests in HSE06 on a few centres, the largest coupling of the atom with the most spin changed by up to 7% in a cell twice as large (5 centres, in SiC, AlN, Si₃N₄ and HfO₂), by up to 3% with a higher cutoff and finer grids (9 centres), and by under 1% when relaxed further (10). In the first two of those tests, weaker couplings changed by up to 11% and 6%. All of those were at the Γ point. For five more centres in smaller cells of InGaZnO₄, In₂O₃ and ZnO, three of them at a mean-value point, the higher cutoff and finer grids changed none by over 4%. In narrower gaps the spin reaches further, and the errors are larger: for Se⁺ in Si, in PBEsol, 512 sites on a mesh changed the nearest Si's coupling by about 20%, and a weaker one by over a factor of two. Each PAW file was tested on a few small radicals or free ions, against all-electron X2C in PySCF in the same functional, with the coupling's operator by our own code. Each isotope below has VASP's error in a for the worst test with s-like spin, and for the worst with pure p or d spin, whose a comes from polarisation alone, where there was such a test. Those errors are percentages of the all-electron HSE06 value, and a positive one lies on the side away from zero. With p or d spin, much of r²SCAN's and PBEsol's difference from HSE06 in a is this error in the core's treatment, so b and the atoms' spins compare the functionals more fairly. The field gradients weren't tested in that way. Quadrupole couplings of B, Zn, Ga, Ge and In may be somewhat off. Searching 61 defects again, with three times the random moves, found a lower state at 7 of their 183 stable charges (4%).", "definitions": "Couplings are for H = S·A·I, with the state's whole spin S, and include the sign of the isotope's magnetic moment. The isotropic part a is the contact term. The axial part b is half of the dipolar principal value of largest size, so an axial tensor has a + 2b along its axis and a − b across it. At g = 2, 28.0 MHz splits a line by 1 mT. Vzz is the electric field gradient's principal value of largest size, and η is |Vxx − Vyy|/|Vzz|. In the methods other than HSE06, b and Vzz are from the principal values whose axes lie nearest to HSE06's. An atom's spin is the net spin, in electrons, of all the space that is nearer to it than to any other atom, so a vacancy's is shared among its neighbours. The parts by angular momentum are those within its PAW sphere, which misses much of a diffuse orbital and can take in some of a neighbour's. Places are in Å from the defect's middle. They and the axes are in the Cartesian frame of the primitive cell below. A small v is a vacancy.", "structure_in_HSE06": {"in_words": "One S lies on a 4-fold site of P, with 3 In at 2.54 to 2.55 Å. A 4-fold site of In is empty, 2.60 Å from the S.", "atoms_as_element_x_y_z_spin": ["S 0.76 -0.75 -0.75 0.00", "P -2.03 2.07 -0.52 0.02", "P -2.03 -0.52 2.07 0.02", "In 2.19 -2.23 0.73 0.00", "In 2.19 0.73 -2.23 0.00", "In -0.74 -2.20 -2.21 0.00", "P 0.77 2.31 2.32 0.76"]}, "spin_on_all_atoms_by_element": {"HSE06": {"In": 0.04, "P": 0.96, "S": 0.0}, "DD-PBE0": {"In": 0.05, "P": 0.95, "S": 0.0}, "r²SCAN": {"In": 0.03, "P": 0.96, "S": 0.0}, "PBEsol": {"In": 0.07, "P": 0.93, "S": 0.01}, "PBEsol on the mesh": {"In": 0.07, "P": 0.93, "S": 0.0}}, "isotopes": {"³³S": {"I": "3/2", "γ/2π_MHz/T": 3.272, "Q_barn": -0.0678, "natural_abundance_percent": 0.76, "tests_on_radicals": {"with s-like spin": {"all_electron_a_in_HSE06_MHz": 230, "VASP's_error_percent": {"HSE06": 1, "r²SCAN": -3, "PBEsol": 3}}, "with pure p spin": {"all_electron_a_in_HSE06_MHz": 34.3, "VASP's_error_percent": {"HSE06": -1, "r²SCAN": -18, "PBEsol": 18}}, "VASP's_error_in_b_in_HSE06_percent": 0}}, "³¹P": {"I": "1/2", "γ/2π_MHz/T": 17.251, "natural_abundance_percent": 100.0, "tests_on_radicals": {"with s-like spin": {"all_electron_a_in_HSE06_MHz": 1159, "VASP's_error_percent": {"HSE06": 2, "r²SCAN": -4, "PBEsol": 3}}, "with pure p spin": {"all_electron_a_in_HSE06_MHz": 131, "VASP's_error_percent": {"HSE06": 14, "r²SCAN": -21, "PBEsol": 31}}, "VASP's_error_in_b_in_HSE06_percent": -1}}, "¹¹⁵In": {"I": "9/2", "γ/2π_MHz/T": 9.386, "Q_barn": 0.77, "natural_abundance_percent": 95.71, "tests_on_radicals": {"with s-like spin": {"all_electron_a_in_HSE06_MHz": 3007, "VASP's_error_percent": {"HSE06": -1, "r²SCAN": 1, "PBEsol": 4}}, "with pure p spin": {"all_electron_a_in_HSE06_MHz": -489, "VASP's_error_percent": {"HSE06": 8, "r²SCAN": 53, "PBEsol": 2}}, "VASP's_error_in_b_in_HSE06_percent": 2}}}, "about_the_shells": "No symmetry was imposed on the runs. The approximate point group has those of the crystal's operations that keep the nearby atoms within 0.07 Å (0.2 Å in a flexible network, if its bonds match), and the main spins and their couplings within 15%, in HSE06 or on a mesh if one was run. Spins and tensors are averaged over it, since the supercell and its k-point often have less symmetry than the defect. Where they split like nuclei by more than that, the group found is too low. A shell is the nuclei of one element that lie about as far from the defect's middle and whose principal values match within about 5% of the largest, by symmetry or by chance. Its values are their mean, and its place, neighbours and axis are those of one of them. Only the defect's own atoms, those with the most spin and the most strongly coupled are given, and none that lies nearly as close to the defect's image in the next cell. The values are for one frozen structure, whose spin can be gathered on fewer atoms than ESR finds. A real centre that hops or tunnels between like distortions shows their average, and one on another of the host's sites may differ.", "approximate_point_group": "Cs", "shells": [{"nucleus": "³³S", "count": 1, "role": "the defect's own", "place_Å": "0.76 -0.75 -0.75", "from_the_nearest_atom_with_the_most_spin_Å": 4.33, "neighbours": "3 In at 2.54 to 2.55 Å", "spin_on_each_atom": {"HSE06": 0.004, "DD-PBE0": 0.004, "r²SCAN": 0.004, "PBEsol": 0.005, "PBEsol on the mesh": 0.004}, "spin_in_its_sphere_in_HSE06": {"p": 0.002}, "isotropic_a_MHz": {"HSE06": 0.21, "DD-PBE0": 0.02, "r²SCAN": 0.28, "PBEsol": -0.08, "PBEsol on the mesh": -0.19}, "axial_b_MHz": {"HSE06": 0.32, "DD-PBE0": 0.35, "r²SCAN": 0.36, "PBEsol": 0.4, "PBEsol on the mesh": 0.28}, "principal_values_in_HSE06_MHz": [0.85, -0.11, -0.1], "axis_of_b_in_HSE06": "0.11 0.70 0.70", "quadrupole_coupling_eQVzz/h_MHz": {"HSE06": 17.1, "DD-PBE0": 16.8, "r²SCAN": 16.0, "PBEsol": 16.5, "PBEsol on the mesh": 16.4}, "η_in_HSE06": 0.06}, {"nucleus": "³¹P", "count": 1, "role": "the one with the most spin in HSE06", "place_Å": "0.77 2.31 2.32", "neighbours": "3 In at 2.55 to 2.56 Å", "spin_on_each_atom": {"HSE06": 0.761, "DD-PBE0": 0.694, "r²SCAN": 0.716, "PBEsol": 0.578, "PBEsol on the mesh": 0.589}, "spin_in_its_sphere_in_HSE06": {"s": 0.021, "p": 0.377, "d": -0.001}, "isotropic_a_MHz": {"HSE06": 292, "DD-PBE0": 234, "r²SCAN": 380, "PBEsol": 232, "PBEsol on the mesh": 238}, "axial_b_MHz": {"HSE06": 240, "DD-PBE0": 221, "r²SCAN": 225, "PBEsol": 183, "PBEsol on the mesh": 186}, "principal_values_in_HSE06_MHz": [772, 52.1, 51.7], "axis_of_b_in_HSE06": "0.58 0.57 0.57"}, {"nucleus": "¹¹⁵In", "count": 1, "place_Å": "-0.83 3.72 3.72", "from_the_nearest_atom_with_the_most_spin_Å": 2.55, "neighbours": "4 P at 2.55 to 2.57 Å", "spin_on_each_atom": {"HSE06": 0.003, "DD-PBE0": 0.003, "r²SCAN": 0.0, "PBEsol": 0.005, "PBEsol on the mesh": 0.005}, "spin_in_its_sphere_in_HSE06": {"s": -0.004, "p": -0.006, "d": 0.009}, "isotropic_a_MHz": {"HSE06": -101, "DD-PBE0": -90.1, "r²SCAN": -86.8, "PBEsol": -72.0, "PBEsol on the mesh": -72.6}, "axial_b_MHz": {"HSE06": -1.86, "DD-PBE0": -1.66, "r²SCAN": -1.46, "PBEsol": -1.37, "PBEsol on the mesh": -1.32}, "principal_values_in_HSE06_MHz": [-104, -99.1, -98.4], "axis_of_b_in_HSE06": "0.74 0.47 0.47"}, {"nucleus": "¹¹⁵In", "count": 2, "place_Å": "2.17 3.71 0.70", "from_the_nearest_atom_with_the_most_spin_Å": 2.56, "neighbours": "4 P at 2.54 to 2.58 Å", "spin_on_each_atom": {"HSE06": 0.005, "DD-PBE0": 0.006, "r²SCAN": 0.003, "PBEsol": 0.008, "PBEsol on the mesh": 0.008}, "spin_in_its_sphere_in_HSE06": {"s": -0.004, "p": -0.004, "d": 0.01}, "isotropic_a_MHz": {"HSE06": -98.1, "DD-PBE0": -86.9, "r²SCAN": -85.0, "PBEsol": -67.2, "PBEsol on the mesh": -68.3}, "axial_b_MHz": {"HSE06": -2.69, "DD-PBE0": -2.26, "r²SCAN": -2.04, "PBEsol": -1.65, "PBEsol on the mesh": -1.7}, "principal_values_in_HSE06_MHz": [-103, -97.9, -92.9]}, {"nucleus": "³¹P", "count": 2, "place_Å": "-2.03 2.07 -0.52", "from_the_nearest_atom_with_the_most_spin_Å": 3.99, "neighbours": "3 In at 2.51 to 2.53 Å", "spin_on_each_atom": {"HSE06": 0.02, "DD-PBE0": 0.028, "r²SCAN": 0.027, "PBEsol": 0.038, "PBEsol on the mesh": 0.037}, "spin_in_its_sphere_in_HSE06": {"s": 0.004, "p": 0.009}, "isotropic_a_MHz": {"HSE06": 61.9, "DD-PBE0": 64.0, "r²SCAN": 73.5, "PBEsol": 67.6, "PBEsol on the mesh": 69.5}, "axial_b_MHz": {"HSE06": 6.07, "DD-PBE0": 8.32, "r²SCAN": 8.03, "PBEsol": 11.1, "PBEsol on the mesh": 11.1}, "principal_values_in_HSE06_MHz": [74.0, 56.1, 55.6], "axis_of_b_in_HSE06": "0.70 -0.23 0.67"}, {"nucleus": "³¹P", "count": 2, "place_Å": "3.66 2.21 5.18", "from_the_nearest_atom_with_the_most_spin_Å": 4.07, "neighbours": "4 In at 2.56 to 2.57 Å", "spin_on_each_atom": {"HSE06": 0.04, "DD-PBE0": 0.044, "r²SCAN": 0.044, "PBEsol": 0.046, "PBEsol on the mesh": 0.046}, "spin_in_its_sphere_in_HSE06": {"s": 0.002, "p": 0.023}, "isotropic_a_MHz": {"HSE06": 34.0, "DD-PBE0": 29.2, "r²SCAN": 39.6, "PBEsol": 30.2, "PBEsol on the mesh": 31.8}, "axial_b_MHz": {"HSE06": 15.0, "DD-PBE0": 16.3, "r²SCAN": 15.9, "PBEsol": 16.8, "PBEsol on the mesh": 16.7}, "principal_values_in_HSE06_MHz": [64.1, 19.3, 18.7], "axis_of_b_in_HSE06": "0.66 0.34 0.67"}, {"nucleus": "³¹P", "count": 1, "place_Å": "0.71 5.18 5.18", "from_the_nearest_atom_with_the_most_spin_Å": 4.05, "neighbours": "4 In at 2.56 to 2.57 Å", "spin_on_each_atom": {"HSE06": 0.039, "DD-PBE0": 0.043, "r²SCAN": 0.042, "PBEsol": 0.046, "PBEsol on the mesh": 0.045}, "spin_in_its_sphere_in_HSE06": {"s": 0.002, "p": 0.022}, "isotropic_a_MHz": {"HSE06": 32.1, "DD-PBE0": 27.3, "r²SCAN": 37.3, "PBEsol": 28.5, "PBEsol on the mesh": 29.8}, "axial_b_MHz": {"HSE06": 14.8, "DD-PBE0": 16.1, "r²SCAN": 15.7, "PBEsol": 16.8, "PBEsol on the mesh": 16.3}, "principal_values_in_HSE06_MHz": [61.7, 17.6, 16.9], "axis_of_b_in_HSE06": "0.33 0.67 0.67"}, {"nucleus": "¹¹⁵In", "count": 2, "place_Å": "-3.61 -2.07 0.85", "from_the_nearest_atom_with_the_most_spin_Å": 6.37, "neighbours": "4 P at 2.53 to 2.60 Å", "spin_on_each_atom": {"HSE06": 0.007, "DD-PBE0": 0.008, "r²SCAN": 0.008, "PBEsol": 0.009, "PBEsol on the mesh": 0.009}, "spin_in_its_sphere_in_HSE06": {"s": 0.002, "p": 0.005, "d": 0.001}, "isotropic_a_MHz": {"HSE06": 37.6, "DD-PBE0": 38.1, "r²SCAN": 41.5, "PBEsol": 38.1, "PBEsol on the mesh": 44.9}, "axial_b_MHz": {"HSE06": 3.45, "DD-PBE0": 4.21, "r²SCAN": 4.35, "PBEsol": 5.16, "PBEsol on the mesh": 5.02}, "principal_values_in_HSE06_MHz": [44.5, 34.4, 34.0], "axis_of_b_in_HSE06": "0.52 0.54 0.67"}], "agreement_between_methods": {"about": "Each is against HSE06. The overlap is 1 − Σ|s − s′|/Σ(|s| + |s′|) over all atoms, and is 1 where their spins are the same. The counts and the mean are over the shells above that have a principal value of 5 MHz or more in HSE06, and the mean is of the changes' sizes, in the principal value whose axis lies nearest to that of HSE06's largest.", "DD-PBE0": {"overlap_of_the_atoms'_spins": 0.94, "shells_with_the_same_sign_of_a": "7 of 7", "same_strongest_shell": true, "mean_change_in_the_largest_principal_value_percent": 8}, "r²SCAN": {"overlap_of_the_atoms'_spins": 0.95, "shells_with_the_same_sign_of_a": "7 of 7", "same_strongest_shell": true, "mean_change_in_the_largest_principal_value_percent": 13}, "PBEsol": {"overlap_of_the_atoms'_spins": 0.82, "shells_with_the_same_sign_of_a": "7 of 7", "same_strongest_shell": true, "mean_change_in_the_largest_principal_value_percent": 16}}, "host_crystal": {"space_group": "F-43m", "primitive_cell_Å": ["2.9534 -2.9534 0.0000", "-2.9534 0.0000 -2.9533", "2.9534 2.9534 0.0000"], "supercell_matrix": [[-3, -6, -3], [-3, 0, 3], [-3, 0, -3]], "nearest_image_Å": 17.7}, "run_times": ["a rough start in PBEsol or PBEsol+U, an HSE06 relaxation, and the couplings in HSE06 and then in the three other methods, and in PBEsol on a mesh, in VASP (215 atoms): 11,724 s on 32 vCPUs (AMD EPYC)."]}